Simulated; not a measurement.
{"formula": "Fe7O2F14", "space_group": "P-1", "property": "magnetic ground state among collinear orders", "method": {"name": "r²SCAN+U (U = 2.5 eV on Fe)", "program": "dft", "known_error": "On oxides and halides with a U in our tests, it told rightly whether a magnet has a net moment or is an antiferromagnet in 158 of 184, missed measured ordered moments by 0.3 μB on average, and gave an order to 10 of 11 that really have none. Its competing phases and elements may have used any of our builds. Put on one zero, their energies agreed within 0.13 meV per atom in nine of ten, but about one magnetic run in fifty ended in another state."}, "notes": ["The moments are spins alone, and a site's is that within a sphere whose radius is about 0.4 of its atom's shortest bond.", "A label such as Fe1 counts that element's sites, in the structure's order.", "In our tests on five chlorides and bromides, the gap in r²SCAN with a U was up to 1.5 eV too narrow. We have tested no fluoride, whose gap may be several eV too narrow."], "caution": "Some of these results are doubtful; see the notes after them.", "structure": {"cell": {"a": 4.717, "b": 5.963, "c": 10.377, "alpha": 93.86, "beta": 90.16, "gamma": 92.14}, "sites": [["Fe", "1a", 0, 0, 0], ["Fe", "1c", 0, 0.5, 0], ["Fe", "1f", 0.5, 0, 0.5], ["Fe", "2i", 0.0127, 0.2329, 0.7431], ["Fe", "2i", 0.4962, 0.7185, 0.7489], ["O", "2i", 0.1659, 0.2496, 0.9098], ["F", "2i", 0.2367, 0.4734, 0.6805], ["F", "2i", 0.2395, 0.0242, 0.1856], ["F", "2i", 0.2374, 0.5149, 0.1688], ["F", "2i", 0.2442, 0.7882, 0.4029], ["F", "2i", 0.2546, 0.7271, 0.9195], ["F", "2i", 0.2557, -0.0016, 0.6595], ["F", "2i", 0.3169, 0.2373, 0.427]], "relaxed_in": "r²SCAN+U (U = 2.5 eV on Fe)", "starting_structure": "a calculated one from the Materials Project"}, "values": {"magnetic_order": "ferrimagnetic", "kind_of_order_is_decided_in_this_method": true, "net_moment_μB_per_formula_unit": 12.0, "magnetisation_T": 0.48, "site_moments_μB": {"Fe1": 3.34, "Fe2": 3.95, "Fe3": 4.03, "Fe4": -3.93, "Fe5": 3.43, "F1": -0.06, "F5": 0.11, "F7": 0.14}, "list_of_orders": [{"order": "the ground state's order (spins opposed in none of the Fe1–Fe2 pairs at 2.99 Å, all of the Fe2–Fe4 pairs at 3.01 Å, none of the Fe3–Fe5 pairs at 3.17 Å, all of the Fe4–Fe5 pairs at 3.63 Å, all of the Fe3–Fe4 pairs at 3.66 Å and all of the Fe4–Fe5 pairs at 3.84 Å)", "energy_meV_per_magnetic_atom": -66}, {"order": "spins opposed in half of the Fe1–Fe2 pairs at 2.99 Å, half of the Fe2–Fe4 pairs at 3.01 Å, all of the Fe3–Fe5 pairs at 3.17 Å, all of the Fe4–Fe5 pairs at 3.63 Å, all of the Fe3–Fe4 pairs at 3.66 Å and all of the Fe4–Fe5 pairs at 3.84 Å", "energy_meV_per_magnetic_atom": -63}, {"order": "spins opposed in none of the Fe1–Fe2 pairs at 2.99 Å, all of the Fe2–Fe4 pairs at 3.01 Å, half of the Fe3–Fe5 pairs at 3.17 Å, half of the Fe4–Fe5 pairs at 3.63 Å, all of the Fe3–Fe4 pairs at 3.66 Å and half of the Fe4–Fe5 pairs at 3.84 Å", "energy_meV_per_magnetic_atom": -63}, {"order": "parallel spins", "energy_meV_per_magnetic_atom": 0}]}, "ground_state": {"method": "r²SCAN+U", "program": "dft", "energy_above_hull_meV_per_atom": 76}, "notes_on_the_results": {"notes": ["By their coarse meshes of k-points, the list's energies can be several meV off.", "Spins are parallel out to 2.98 Å, and opposed in all of the Fe2–Fe4 pairs at 3.01 Å and in all of the Fe1–Fe4 pairs at 3.09 Å. The pairs that F bridges at over 140° are Fe–F–Fe at 3.66 Å (142°), all opposed.", "This is the lowest state found from 59 collinear starts. The list's distances and energies, per Fe, are from rougher runs with fewer k-points, on the structure relaxed from parallel spins. With the two compared states relaxed and with the full k-points, this state lies 70 meV per Fe below parallel spins. The list leaves out further states, from −63 up.", "The electrons with a U may settle in several states, and this is the lowest that a search found in this cell."]}}